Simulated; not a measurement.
{"formula": "CsNaOsCl6", "space_group": "C2", "property": "magnetic ground state among collinear orders", "method": {"name": "r²SCAN+rVV10", "program": "dft", "known_error": "On insulators without a U in our tests, it told rightly whether a magnet has a net moment or is an antiferromagnet in 124 of 135, missed measured ordered moments by 0.4 μB on average, and gave an order to 9 of 22 that really have none. Its competing phases and elements may have used any of our builds. Put on one zero, their energies agreed within 0.13 meV per atom in nine of ten, but about one magnetic run in fifty ended in another state."}, "notes": ["The moments are spins alone, and a site's is that within a sphere whose radius is about 0.4 of its atom's shortest bond. That holds only a third to three quarters of a 4d or 5d ion's spin.", "A label such as Cl1 counts that element's sites, in the structure's order.", "The values with spin–orbit coupling rest on a further run, with no atom moved and the spins started along c. All the others leave it out.", "Without a U, the gap in r²SCAN+rVV10 of a compound with moments on an open d shell can be several times too narrow.", "The magnetic orders were compared without spin–orbit coupling, which is strong on Os, and can change which is lowest."], "caution": "Some of these results are doubtful; see the notes after them.", "values": {"magnetic_order": "antiferromagnetic", "kind_of_order_is_decided_in_this_method": true, "net_moment_μB_per_formula_unit": 0.0, "site_moments_μB": {"Os": [1.2, -1.2], "Cl1": [0.05, -0.05], "Cl3": [0.03, -0.03], "Cl2": [0.06, -0.06]}, "with_spin_orbit": {"sizes_of_spin_moments_μB": {"Os": 1.11}}, "without_it_on_the_same_k_points": {"sizes_of_spin_moments_μB": {"Os": 1.2}}, "list_of_orders_from_another_structure_or_filling": [{"order": "the ground state's order (spins opposed in 2/3 of the Os–Os pairs at 6.67 Å and all at 7.53 Å)", "energy_meV_per_magnetic_atom": -85}, {"order": "spins opposed in 2/3 of the Os–Os pairs at 6.67 Å and none at 7.53 Å", "energy_meV_per_magnetic_atom": -84}, {"order": "parallel spins", "energy_meV_per_magnetic_atom": 0}, {"order": "spins opposed in none of the Os–Os pairs at 6.67 Å and all at 7.53 Å", "energy_meV_per_magnetic_atom": 0.1}]}, "structure": {"cell": {"a": 6.925, "b": 11.151, "c": 7.477, "beta": 91.93}, "sites": [["Cs", "2a", 0, 0, 0], ["Na", "2b", 0, 0.6843, 0.5], ["Os", "2b", 0, 0.3334, 0.5], ["Cl", "4c", 0.1492, 0.4835, 0.6726], ["Cl", "4c", 0.1595, 0.1891, 0.6761], ["Cl", "4c", 0.2433, 0.8281, 0.6993]], "relaxed_in": "r²SCAN+rVV10", "starting_structure": "a calculated one from the Alexandria database"}, "ground_state": {"method": "r²SCAN+rVV10", "program": "dft", "energy_above_hull_meV_per_atom": 81}, "notes_on_the_results": {"notes": ["By their coarse meshes of k-points, the list's energies can be several meV off.", "The crystal's relaxation began in space group P312 with 9 atoms in the primitive cell, and didn't keep that symmetry.", "Spins are opposed in all of the Os–Os pairs at 6.56 Å and in none at 6.93 Å. With its spins parallel, the net moment is 2.00 μB per formula unit, which counts the spin outside the spheres too.", "This is the lowest state found from seven collinear starts. The list's distances and energies, per Os, are from rougher runs with fewer k-points, on the structure to which parallel spins first relaxed. With the two compared states relaxed and with the full k-points, this state lies 3.2 meV per Os below parallel spins. The list leaves out the state without moments, which lies at +584. In the list, the states at 0 and +0.1 are metals.", "Parallel spins gain 98 meV per Os on leaving the crystal's symmetry, under which the electrons share a degenerate level's orbitals equally. That comes from filling some of those orbitals rather than others, together with the distortion, and mostly from the filling if the atoms hardly move. The comparison of the orders allows for it.", "The list is from before parallel spins gained 98 meV per Os, so its differences hold much of that gain, and aren't couplings of the spins.", "By the formula's charges, its Os has four 5d electrons, and in an octahedron spin–orbit coupling usually leaves such an ion with no moment (J = 0). So the real crystal may well have no moments on Os, and no order of them. In our tests K₂OsBr₆ and Ba₂YIrO₆ kept their moments even with the coupling, though both are really non-magnetic (Warzanowski et al., doi:10.1103/PhysRevB.108.125120, 2023; and Hammerath et al., arXiv:1707.06027, 2017)."]}}